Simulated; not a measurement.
{"formula": "Na2O2", "space_group": "P-62m", "property": "dielectric response", "method": {"name": "r²SCAN perturbation theory, at 0 K", "program": "dft", "known_error": "In our tests against measurements, in r²SCAN, electronic permittivities of main-group and closed-shell compounds were typically 4% too high (65 crystals), and static ones under 20 were 4% off (85, mostly measured at room temperature)."}, "notes": ["The indices and the reflectance, at normal incidence, hold well below the gap and above the vibrations, and the polarisability is by Clausius and Mossotti's relation. A single permittivity is a mean over directions, and the single index and the reflectance follow from the mean electronic permittivity. The principal indices are listed lowest first, and the birefringence is their spread.", "Tensors have x along a and y in the plane of a and b, and a Born tensor is that of the atom at its site's listed position, with a row for each direction of the field. An element's sites are numbered in the structure's order.", "The listed frequencies are harmonic, at Γ and transverse, with each degenerate set given once. Stability away from Γ wasn't calculated.", "The static permittivity is for a cell that keeps its shape, so it leaves out any part from a piezoelectric strain.", "The remaining notes are on the crystal's structure and ground state.", "The gap in r²SCAN is typically 20 to 30% too narrow, by our tests."], "structure": {"cell": {"a": 6.156, "c": 4.435}, "sites": [["Na", "3f", 0.2999, 0, 0], ["Na", "3g", 0.6343, 0, 0.5], ["O", "2e", 0, 0, 0.3289], ["O", "4h", "1/3", "2/3", 0.1732]], "relaxed_in": "r²SCAN", "starting_structure": "a measured one from the Crystallography Open Database"}, "values": {"static_permittivity": 5.29, "electronic_permittivity": 2.36, "ionic_permittivity": 2.93, "refractive_index": 1.54, "principal_refractive_indices": [1.481, 1.481, 1.642], "birefringence": 0.162, "reflectance_below_the_gap": 0.045, "electronic_polarisability_Å3_per_formula_unit": 3.61, "static_permittivity_tensor": [[4.69, 0, 0], [0, 4.69, 0], [0, 0, 6.48]], "electronic_permittivity_tensor": [[2.19, 0, 0], [0, 2.19, 0], [0, 0, 2.7]], "born_charges_e": [{"site": "Na1", "mean": 0.95, "tensor": [[0.97, 0, 0], [0, 0.98, 0], [0, 0, 0.89]]}, {"site": "Na2", "mean": 1.02, "tensor": [[1.0, 0, 0], [0, 0.99, 0], [0, 0, 1.07]]}, {"site": "O1", "mean": -0.99, "tensor": [[-0.99, 0, 0], [0, -0.99, 0], [0, 0, -0.98]]}, {"site": "O2", "mean": -0.98, "tensor": [[-0.98, 0, 0], [0, -0.98, 0], [0, 0, -0.99]]}], "infrared_active_frequencies_cm-1": [180, 190, 230, 231, 235, 280, 293, 318, 340], "permittivity_that_each_adds": [0.1, 0.31, 0.02, 0.07, 1.07, 0.1, 0.41, 0.73, 0.13], "other_optical_frequencies_cm-1": [163, 189, 196, 197, 199, 240, 288, 295, 299, 326, 807, 809, 861], "highest_polar_longitudinal_frequency_cm-1": 437}, "measured": ["The measured highest Raman-active phonon that isn't an LO mode is 793 cm⁻¹, by Raman spectroscopy, on a powder (Gerbig, thesis, 2014).", "A measured frequency includes anharmonicity, which a harmonic one leaves out, and a mode that the measurement doesn't see can lie higher.", "Measured: highest zone-centre phonon 794 cm⁻¹ (powder, Raman)."], "ground_state": {"method": "r²SCAN", "program": "dft", "energy_above_hull_meV_per_atom": 0, "magnetic_order": "none"}, "notes_on_the_results": {"notes": ["Of the 2.93 that the ions add to the mean permittivity, 1.07 comes from the vibration at 235 cm⁻¹ (kinetic energy 50% O and 50% Na), 0.73 from that at 318 cm⁻¹ (67% O and 33% Na) and 0.41 from that at 293 cm⁻¹ (86% O and 14% Na). The lowest vibration that adds 0.1 or more is at 190 cm⁻¹ (95% Na), and adds 0.31. The polar vibrations' mean frequency, weighted by what each adds and taken over inverse squares, is 254 cm⁻¹.", "The lowest optical vibration's kinetic energy is 100% O, and the highest one's 100% O."]}, "run_times": {"this_property": ["r²SCAN DFPT Γ-point phonons, permittivity and Born charges with their ground state (12 atoms, 150 k-points, further k-points of its own for the field's response): 34 s on 16 vCPUs (AMD EPYC)."]}}